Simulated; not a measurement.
{"material": "amorphous AlGaO₃ on GaN", "family": "amorphous insulators on GaN and silicon carbide", "design": {"channel": "GaN", "host": "Ga", "guest": "Al", "share": 0.5, "nitrogen": 0}, "what": "one cell of amorphous AlGaO₃", "formula": "Al25Ga25O75", "method": "Quenched from the melt with the learned potential PET-MAD, which also gave the vibrations, and relaxed with its cell in r²SCAN (our DFT code). The gap with vibrations is from one snapshot, so its difference from the gap at rest is noisy. A gap is at Γ. It passes over one filled level for every 20 anions, and up to as many empty ones that are spread over fewer than ten atoms. The optical permittivity is from r²SCAN in VASP.", "check_against_measurements": {"summary": "Barriers for holes were compared with 18 photoemission values from three groups, mostly of simple oxides on GaN. A change of insulator within one group's values was 0.63 eV off, against 1.03 eV for predicting no change, but among the metal oxides alone it was hardly better than predicting no change. Barriers for electrons failed the same check (1.6 eV off, no better than no change), and oxynitrides, the interface's own dipole and the other properties are unchecked.", "properties": {"barrier for holes": {"bar": "missed, with an error in a change of 0.63 eV, where 0.5 was allowed and predicting no change gives 1.03", "least_change_taken_as_resolved": "0.65 eV"}}, "failed": {"barrier for electrons": "an error in a change of 1.63 eV, against a bar of 0.50 and 1.60 for predicting no change"}}, "caveats": ["The hybrid's gaps of these glasses can miss those of real films by about 2 eV either way. Silica's is 9.9 eV against a measured 8.9 (Afanas'ev and Stesmans, 2000), and MgO's barriers on GaN are 2.3 eV for holes and 0.1 for electrons, against a measured 1.2 and 2.8 (Supardan and colleagues, 2019)."], "caution": "Some of these results are doubtful; see the notes after them.", "quench_ps": 14.7, "partly_crystallised": false, "density_g_cm3": 3.503, "optical_permittivity_zz": 2.712, "gap_ev": {"r2scan": 3.258, "hse06": 4.384, "dielectric_dependent_pbe0": 6.306, "dielectric_dependent_pbe0_with_vibrations": 6.24}, "cations": {"Al": {"anions_around": 4.12, "median_bond_angstrom": 1.776}, "Ga": {"anions_around": 4.32, "median_bond_angstrom": 1.88}}, "largest_force_left_ev_angstrom": 0.044, "structure_from_learned_potential": {"lattice_angstrom": [[11.979, 0.0, 0.0], [0.0, 11.979, 0.0], [0.0, 0.0, 11.979]], "sites_fractional": [["Al", 0.5326, 0.1064, 0.3544], ["O", 0.6945, 0.2277, 0.8125], ["O", 0.623, 0.5742, 0.8127], ["O", 0.6214, 0.1132, 0.4734], ["Al", 0.5673, 0.6931, 0.7563], ["O", 0.0408, 0.7943, 0.2441], ["O", 0.7933, 0.2609, 0.5467], ["Al", 0.5424, 0.5835, 0.1731], ["O", 0.8392, 0.0567, 0.4294], ["Ga", 0.6542, 0.1292, 0.9188], ["Ga", 0.3147, 0.5846, 0.7198], ["O", 0.0495, 0.6936, 0.4603], ["O", 0.2418, 0.1816, 0.2417], ["Al", 0.5373, 0.2912, 0.1441], ["O", 0.1794, 0.3579, 0.8394], ["Ga", 0.1609, 0.942, 0.6058], ["O", 0.8517, 0.8352, 0.5506], ["O", 0.8588, 0.9039, 0.8082], ["O", 0.2417, 0.6498, 0.5987], ["O", 0.6314, 0.9875, 0.8444], ["O", 0.0519, 0.1204, 0.0967], ["Al", 0.9843, 0.0498, 0.4391], ["O", 0.1771, 0.9167, 0.045], ["Ga", 0.3342, 0.9202, 0.0361], ["O", 0.3957, 0.5914, 0.1778], ["Al", 0.9394, 0.2976, 0.5358], ["O", 0.6757, 0.4513, 0.3736], ["O", 0.732, 0.2305, 0.3067], ["Ga", 0.7874, 0.2488, 0.1588], ["O", 0.2508, 0.4303, 0.2136], ["Al", 0.7237, 0.9193, 0.7503], ["Ga", 0.9785, 0.6721, 0.3243], ["O", 0.8107, 0.1094, 0.9581], ["Al", 0.9717, 0.3944, 0.2827], ["Al", 0.1052, 0.8993, 0.3307], ["O", 0.3092, 0.51, 0.0058], ["Ga", 0.0586, 0.6554, 0.812], ["Al", 0.2531, 0.3892, 0.548], ["O", 0.931, 0.8908, 0.0604], ["O", 0.33, 0.4385, 0.6761], ["Al", 0.56, 0.9835, 0.5412], ["Ga", 0.0296, 0.374, 0.7916], ["Ga", 0.7034, 0.5848, 0.938], ["O", 0.4344, 0.6792, 0.6826], ["O", 0.0188, 0.6477, 0.6646], ["Al", 0.1513, 0.1579, 0.584], ["O", 0.2218, 0.0638, 0.5009], ["Al", 0.0959, 0.1548, 0.2306], ["O", 0.1332, 0.4633, 0.5211], ["Ga", 0.7501, 0.3349, 0.4166], ["O", 0.0473, 0.0398, 0.3067], ["O", 0.0567, 0.8652, 0.6938], ["O", 0.1686, 0.6705, 0.1015], ["O", 0.8976, 0.3549, 0.158], ["Ga", 0.0701, 0.8026, 0.0787], ["O", 0.627, 0.0332, 0.2618], ["Ga", 0.4908, 0.9281, 0.802], ["O", 0.3832, 0.2248, 0.8186], ["Al", 0.2933, 0.3132, 0.7561], ["O", 0.6125, 0.8637, 0.4634], ["O", 0.0298, 0.0402, 0.9043], ["O", 0.9815, 0.3467, 0.6591], ["Al", 0.3534, 0.7419, 0.5669], ["O", 0.3966, 0.7848, 0.0381], ["Al", 0.7593, 0.0832, 0.307], ["O", 0.9071, 0.3747, 0.4117], ["Ga", 0.7626, 0.1125, 0.5665], ["Al", 0.5947, 0.7764, 0.9929], ["O", 0.0243, 0.1774, 0.5055], ["O", 0.4468, 0.0136, 0.4292], ["O", 0.6039, 0.6528, 0.2853], ["O", 0.4756, 0.9419, 0.6542], ["O", 0.9367, 0.3065, 0.8967], ["O", 0.8363, 0.6428, 0.3316], ["O", 0.2456, 0.9061, 0.3248], ["O", 0.5216, 0.1179, 0.0014], ["O", 0.3981, 0.0116, 0.1468], ["O", 0.0801, 0.4469, 0.05], ["O", 0.0206, 0.5124, 0.8609], ["O", 0.74, 0.7439, 0.9421], ["O", 0.3765, 0.9821, 0.8921], ["Ga", 0.9288, 0.4236, 0.0074], ["Ga", 0.872, 0.8167, 0.9352], ["O", 0.6175, 0.8907, 0.0731], ["Ga", 0.1761, 0.4849, 0.9288], ["Ga", 0.9153, 0.0464, 0.0511], ["Ga", 0.986, 0.9993, 0.7623], ["O", 0.0783, 0.2923, 0.2888], ["O", 0.8415, 0.1005, 0.183], ["O", 0.8107, 0.5113, 0.0064], ["Ga", 0.9846, 0.7833, 0.5798], ["Ga", 0.7152, 0.783, 0.551], ["O", 0.2849, 0.8703, 0.5578], ["O", 0.6585, 0.6533, 0.494], ["O", 0.5253, 0.436, 0.164], ["O", 0.4792, 0.1942, 0.2473], ["O", 0.2133, 0.6129, 0.8335], ["O", 0.6696, 0.7865, 0.6996], ["O", 0.2242, 0.2696, 0.633], ["O", 0.6944, 0.9933, 0.6265], ["O", 0.395, 0.2935, 0.0885], ["Al", 0.353, 0.1593, 0.1505], ["Al", 0.3896, 0.1294, 0.9219], ["O", 0.0319, 0.5312, 0.2697], ["O", 0.6626, 0.2577, 0.0794], ["Ga", 0.5473, 0.734, 0.4056], ["O", 0.0496, 0.9192, 0.4762], ["Al", 0.3737, 0.4422, 0.1268], ["O", 0.4061, 0.7224, 0.4373], ["Al", 0.111, 0.5984, 0.5548], ["Al", 0.7119, 0.589, 0.3716], ["Ga", 0.8421, 0.2008, 0.8275], ["Al", 0.2277, 0.3179, 0.3064], ["O", 0.012, 0.7424, 0.9312], ["O", 0.8839, 0.1096, 0.7056], ["O", 0.3005, 0.3337, 0.426], ["O", 0.5231, 0.7872, 0.862], ["O", 0.2707, 0.1249, 0.0141], ["Al", 0.3113, 0.964, 0.4383], ["O", 0.1195, 0.0655, 0.6926], ["Ga", 0.3212, 0.6609, 0.0653], ["O", 0.5909, 0.6361, 0.0458], ["Ga", 0.5529, 0.0093, 0.1258], ["Al", 0.14, 0.0567, 0.9968], ["Ga", 0.1415, 0.5292, 0.1643]]}, "structure_after_r2scan": {"lattice_angstrom": [[12.116, -0.016, -0.281], [-0.016, 11.926, -0.062], [-0.281, -0.062, 11.874]], "sites_fractional": [["Al", 0.5306, 0.1035, 0.3567], ["O", 0.6898, 0.2297, 0.8135], ["O", 0.6261, 0.5744, 0.8123], ["O", 0.6171, 0.1166, 0.4796], ["Al", 0.5704, 0.6955, 0.7589], ["O", 0.0396, 0.7915, 0.2414], ["O", 0.7947, 0.2621, 0.5401], ["Al", 0.546, 0.5817, 0.171], ["O", 0.8341, 0.0547, 0.4281], ["Ga", 0.6497, 0.1429, 0.9289], ["Ga", 0.3155, 0.5897, 0.7267], ["O", 0.0503, 0.6957, 0.4561], ["O", 0.2456, 0.1805, 0.2443], ["Al", 0.5363, 0.287, 0.1423], ["O", 0.1754, 0.3546, 0.8382], ["Ga", 0.1592, 0.9424, 0.6087], ["O", 0.8515, 0.8346, 0.5461], ["O", 0.857, 0.9089, 0.8087], ["O", 0.2415, 0.6553, 0.6031], ["O", 0.6328, 0.9944, 0.8527], ["O", 0.0537, 0.1193, 0.1005], ["Al", 0.9779, 0.0479, 0.4369], ["O", 0.175, 0.9164, 0.0437], ["Ga", 0.3291, 0.9162, 0.031], ["O", 0.4017, 0.591, 0.1753], ["Al", 0.9379, 0.2971, 0.5301], ["O", 0.6773, 0.455, 0.3716], ["O", 0.73, 0.2292, 0.2956], ["Ga", 0.789, 0.2394, 0.1475], ["O", 0.2557, 0.4308, 0.2162], ["Al", 0.7191, 0.9257, 0.7573], ["Ga", 0.9768, 0.6689, 0.3181], ["O", 0.8127, 0.1246, 0.9678], ["Al", 0.9757, 0.3893, 0.279], ["Al", 0.1012, 0.8981, 0.3324], ["O", 0.3076, 0.5047, 0.0051], ["Ga", 0.0622, 0.6564, 0.8091], ["Al", 0.2573, 0.3919, 0.5479], ["O", 0.9356, 0.8913, 0.059], ["O", 0.3283, 0.442, 0.6837], ["Al", 0.5576, 0.9854, 0.5459], ["Ga", 0.0263, 0.3747, 0.7855], ["Ga", 0.709, 0.5811, 0.9401], ["O", 0.4346, 0.6821, 0.6884], ["O", 0.0225, 0.6467, 0.6589], ["Al", 0.1482, 0.1595, 0.5845], ["O", 0.2196, 0.0658, 0.5049], ["Al", 0.1008, 0.1528, 0.2368], ["O", 0.1433, 0.4688, 0.5068], ["Ga", 0.7506, 0.3352, 0.407], ["O", 0.0438, 0.0397, 0.3077], ["O", 0.055, 0.8664, 0.6945], ["O", 0.1688, 0.6668, 0.1035], ["O", 0.9017, 0.3431, 0.1519], ["Ga", 0.073, 0.8007, 0.0788], ["O", 0.6223, 0.0301, 0.2656], ["Ga", 0.4932, 0.9296, 0.8091], ["O", 0.3786, 0.2239, 0.8199], ["Al", 0.2895, 0.3158, 0.7587], ["O", 0.6063, 0.8647, 0.4676], ["O", 0.0253, 0.044, 0.9037], ["O", 0.9894, 0.3648, 0.6443], ["Al", 0.3528, 0.7445, 0.5704], ["O", 0.3853, 0.7796, 0.0261], ["Al", 0.7563, 0.0809, 0.3013], ["O", 0.9066, 0.3692, 0.4018], ["Ga", 0.7605, 0.1138, 0.5655], ["Al", 0.612, 0.7741, 0.9964], ["O", 0.0199, 0.1756, 0.5047], ["O", 0.4426, 0.016, 0.4319], ["O", 0.6026, 0.6564, 0.287], ["O", 0.4788, 0.9428, 0.6588], ["O", 0.9356, 0.3084, 0.8872], ["O", 0.8362, 0.6422, 0.329], ["O", 0.2394, 0.9093, 0.3274], ["O", 0.5157, 0.1151, 0.0034], ["O", 0.3961, 0.0074, 0.1461], ["O", 0.0822, 0.441, 0.0502], ["O", 0.0239, 0.5141, 0.8577], ["O", 0.7495, 0.7412, 0.9468], ["O", 0.3736, 0.9788, 0.8894], ["Ga", 0.9325, 0.4165, 0.0065], ["Ga", 0.8776, 0.8162, 0.9309], ["O", 0.6197, 0.8878, 0.0813], ["Ga", 0.1729, 0.4824, 0.9286], ["Ga", 0.9176, 0.0457, 0.0524], ["Ga", 0.9841, 0.0015, 0.7591], ["O", 0.086, 0.2925, 0.2923], ["O", 0.8389, 0.0916, 0.1825], ["O", 0.8168, 0.506, 0.0076], ["Ga", 0.9838, 0.782, 0.5755], ["Ga", 0.7148, 0.7894, 0.5562], ["O", 0.2829, 0.8729, 0.5615], ["O", 0.6628, 0.6555, 0.4968], ["O", 0.5278, 0.4331, 0.1616], ["O", 0.4808, 0.1927, 0.2474], ["O", 0.2142, 0.6155, 0.8368], ["O", 0.6703, 0.7898, 0.7044], ["O", 0.2214, 0.2738, 0.6306], ["O", 0.695, 0.9948, 0.6295], ["O", 0.3919, 0.2911, 0.0896], ["Al", 0.3518, 0.1568, 0.1516], ["Al", 0.3831, 0.1265, 0.9214], ["O", 0.0301, 0.5283, 0.2645], ["O", 0.6576, 0.2536, 0.0715], ["Ga", 0.5444, 0.7308, 0.4094], ["O", 0.046, 0.9189, 0.4759], ["Al", 0.3749, 0.4404, 0.1286], ["O", 0.4061, 0.7219, 0.4427], ["Al", 0.1139, 0.5999, 0.551], ["Al", 0.7139, 0.5934, 0.3731], ["Ga", 0.8358, 0.2, 0.8282], ["Al", 0.2348, 0.3189, 0.3094], ["O", 0.0143, 0.7423, 0.9283], ["O", 0.881, 0.1146, 0.7043], ["O", 0.3113, 0.3341, 0.4308], ["O", 0.5327, 0.7892, 0.8676], ["O", 0.2679, 0.1222, 0.0123], ["Al", 0.308, 0.9681, 0.4432], ["O", 0.1154, 0.0682, 0.6926], ["Ga", 0.3175, 0.6569, 0.0636], ["O", 0.6013, 0.6337, 0.0478], ["Ga", 0.5475, 0.0044, 0.1257], ["Al", 0.1365, 0.0569, 0.9987], ["Ga", 0.1429, 0.5268, 0.1673]]}, "notes_on_the_results": {"known_limit": "Against 12 measured cases on GaN and SiC, ten of this method's conduction edges were within about 0.8 eV, as often high as low. MgO's was about 3 eV too low, and that of an oxide of Al and Ti 1.5 eV too high. So a change in the barrier for electrons between insulators was no better than predicting none. "}, "run_times": ["r²SCAN and HSE06 on the channel's crystal in our DFT code (4 atoms): 11 s on 16 vCPUs (Intel Xeon).", "melt, quench and vibrations of the glass with PET-MAD, 6 runs (125 atoms): 2,563 to 3,198 s each on 4 vCPUs (AMD EPYC).", "r²SCAN relaxation of the glass in our DFT code, 6 runs (125 atoms): 83 to 258 s each on 16 vCPUs (AMD EPYC).", "levels of the glass in our DFT code, once with HSE06 and twice with dielectric-dependent PBE0, 6 runs (125 atoms): 264 to 330 s each on 16 vCPUs (AMD EPYC).", "melt and quench of the insulator on the channel with PET-MAD, 10 runs (307 atoms): 721 to 1,979 s each on 16 vCPUs (AMD EPYC, Intel Xeon).", "r²SCAN relaxation of the stack in our DFT code, 10 runs (397 atoms): 374 to 680 s each on 16 vCPUs (AMD EPYC, Intel Xeon)."]}